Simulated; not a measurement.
{"formula": "Cd3BeTe4", "space_group": "P-43m", "property": "point defect", "of": {"defect": "Cd vacancy"}, "method": {"name": "r²SCAN+rVV10 supercell at one k-point, searched from several starting structures in PBEsol, corrected for its size, and set against HSE06's band edges", "program": "VASP 6.6.1, with our DFT code for the band edges and the permittivity, and pydefect 0.10.1 for the correction", "known_error": "This sort of defect wasn't checked systematically, but donors' levels deeper than 0.1 eV were 0.4 eV from measured ones on average, and anion vacancies' 0.6 eV, and localised holes were up to 0.8 eV too deep; formation energies were 0.5 eV off for Schottky and Frenkel pairs, nearly all in halides, and a like calculation of neutral oxygen vacancies was 0.8 eV off."}, "notes": ["Charges from +4 to −2 were calculated, in a supercell of 48 atoms whose images lie 10.9 Å apart. There, at one mean-value k-point, away from Γ, VASP relaxed 39 defect structures with PBEsol, and then, with r²SCAN+rVV10, the best at each charge that the defect held. A relaxation stops, often at its first step in the second functional, once it is predicted to gain under 4 meV more in the first or 8 meV in the second, and that gain is counted. One that runs out of steps may have up to 50 meV left. The size correction (after Kumagai and Oba) uses a static permittivity of 10.2.", "The remaining notes are on the crystal's structure and ground state.", "The gap in r²SCAN+rVV10 is typically 20 to 30% too narrow, by our tests.", "With spin–orbit coupling a gap in r²SCAN+rVV10 is usually too narrow, so it needn't be nearer the real one than the gap without."], "caution": "Some of these results are doubtful; see the notes after them.", "structure": {"cell": {"a": 6.294}, "sites": [["Cd", "3c", 0, 0.5, 0.5], ["Be", "1a", 0, 0, 0], ["Te", "4e", 0.2278, 0.2278, 0.2278]], "relaxed_in": "r²SCAN+rVV10", "starting_structure": "a calculated one, made by putting other elements into a structure from the Materials Project or the Crystallography Open Database and relaxing it with the learned potential PET-OMat"}, "values": {"host_band_gap_eV": 2.1, "stable_charges": [2, 0, -1, -2], "further_charges_may_be_stable": true, "transition_levels": [{"charges": "+2/0", "above_valence_band_eV": 0.0, "below_conduction_band_eV": 2.09}, {"charges": "0/-1", "above_valence_band_eV": null, "below_conduction_band_eV": null}, {"charges": "-1/-2", "above_valence_band_eV": 0.8, "below_conduction_band_eV": 1.3, "kind": "hole localised at the defect"}], "formation_energy_with_fermi_level_at_valence_band_top_eV": {"+2": 1.71, "0": 1.72, "-1": 2.0, "-2": 2.8}, "formation_energy_with_fermi_level_in_mid_gap_eV": 0.7, "growth_for_these_energies": {"favours_the_defect": "most", "chemical_potentials_from_elements_at_0_K_eV": {"Cd": -1.03}, "in_equilibrium_with": ["the phases into which the crystal would decompose, in its place", "elemental Te", "solid CdTe from the Materials Project"]}, "opposite_growth": {"chemical_potentials_from_elements_at_0_K_eV": {"Cd": -0.11}, "in_equilibrium_with": ["the phases into which the crystal would decompose, in its place", "elemental Be", "solid BeTe from the Materials Project", "solid CdTe from the Materials Project"], "adds_to_formation_energy_eV": 0.92}, "unpaired_electrons": {"+2": 0, "0": 0, "-1": 1, "-2": 0}}, "ground_state": {"method": "r²SCAN+rVV10", "program": "our DFT code", "energy_above_hull_meV_per_atom": 30, "magnetic_order": "none"}, "notes_on_the_results": {"notes": ["Aligned by the mean electrostatic potential, HSE06's valence-band top lies 0.22 eV below r²SCAN+rVV10's, and its conduction-band bottom 0.16 eV above r²SCAN+rVV10's, whose gap is 1.71 eV with the supercell's settings. These values leave out spin–orbit coupling, which narrows the ground state's gap by 0.26 eV. Unless it is said below, a deep level stays put while those edges move, so its depth changes by that edge's shift.", "The level (+2/0) takes more than one electron at once, and there the charge +1 lies at most 0.00 eV higher (which is what a free hole adds to the charge of 0), so the size of any negative U isn't known. The level (0/−1) isn't settled, since if the localised hole comes out too deep, it comes out too near the valence band. The crossing (0/−2) doesn't depend on that, and lies 0.54 eV above the valence-band top. At the level (−1/−2) the hole is localised on a single Te (one with 1 Be and 2 Cd neighbours). Its energy is taken from the orbital that it empties, in the distorted cell with that orbital filled, since r²SCAN would spread it out, and moves with the valence-band top from r²SCAN to HSE06. In our tests holes that spread this far over their neighbours came out 0.2 to 0.3 eV too deep in a cell of the usual size.", "At a charge of −2, its 4 nearest Te (at first 2.82 Å away) move about 0.25 Å inwards. At a charge of 0, one Te atom nearby moves 1.1 Å towards the site, and then has 1 Te at 2.79 Å and 2 Cd at 2.82 Å, while one other Te atom moves 1.0 Å towards the site. At a charge of +2, one Te atom nearby moves 2.4 Å, into the empty site, and then has 2 Te at 2.78 to 2.82 Å and 1 Cd at 3.29 Å. At a charge of −1 the defect has the localised hole. 47% of its orbital is on one Te, with 10% on another Te nearby. The first Te's bond to Be, of 2.44 Å, lengthens by 0.05 Å, and its 2 bonds to Cd, of 2.78 Å, lengthen by 0.07 Å. The Te moves 0.24 Å relative to those neighbours.", "These energies put the crystal 30 meV per atom above its competing phases of other formulas, which is within the functional's error, so it is taken as level with them, which narrows the chemical potentials' range or fixes them.", "The following capture's numbers are only for information, and aren't settled, since the carrier is loosely trapped, and in GaN such a one's emission came out 0.8 eV too low. At a charge of −1 the defect can capture an electron from the conduction-band bottom, which frees 1.30 eV. The atoms then move, by 4.6 amu^½ Å in mass-weighted distance, and give 0.25 eV to phonons, so the emission peaks at 1.05 eV. Of that relaxation, 0.07 eV is the correction for the cell's size, mostly for the ions' polarisation beyond it. The motion and its forces are only those within the cell. By the forces that set off that motion, the phonons' mean energy is 25 meV, and so the Huang–Rhys factor is 10.0. That makes the band 0.18 eV wide at half its height in the cold, and 0.28 eV at 300 K. The two states' parabolas cross 1.1 eV up, which is the classical barrier to capture without light. Any error in HSE06's gap passes into these energies.", "At a charge of 0 or above, the vacancy's holes can bond the anions around it in many ways. So further starting structures brought those anions together, or moved one towards the empty site. The most promising new structures, if any, were also relaxed in r²SCAN+rVV10, and count where it finds them clearly lower. A still lower one isn't ruled out. That near the valence-band top, and at so high a charge, (+2/0) may not lie in the gap at all, given the error of the correction for the cell's size.", "These numbers aren't settled, and are only for information. Counted from the valence-band top, the runs put the level (0/−1) at 0.28 eV.", "With the Fermi level less than 0.70 eV below the conduction-band bottom its energy is below zero, so it would form until it had pushed the Fermi level back.", "The level (+2/0) lies inside r²SCAN's own valence band, and would leave the gap if it moved with that edge to HSE06's. The charge −1 is stable by only 0.26 eV, which is within this method's error, so it may not be stable at all. At a charge of +2 it has in effect become Te on Cd's site beside a vacancy of Te. No barrier to that change was calculated, so a plain vacancy may persist, with other levels. Only the nearest neighbours are listed, so longer bonds may be left out."]}, "run_times": {"this_property": ["Our DFT code, r²SCAN single point, 2 runs (8 atoms): 6 s (54 k-points) and 12 s (256 k-points) on 4 vCPUs (AMD EPYC).", "Our DFT code, r²SCAN single point with band energies, 2 runs (8 atoms, 54 k-points): 6 s (bands at 8 k-points) and 7 s (bands at 19 k-points) on 4 vCPUs (AMD EPYC).", "Our DFT code, HSE06 single point with band energies (8 atoms, 54 k-points, bands at 2 k-points): 37 s on 16 vCPUs (AMD EPYC).", "Our DFT code, r²SCAN single point with band energies (8 atoms, 5×5×5 k-mesh, bands at 4 k-points): 9 s on 4 vCPUs (AMD EPYC).", "Our DFT code, r²SCAN DFPT Γ-point phonons, permittivity and Born charges with their ground state (8 atoms, 54 k-points, 6×6×6 k-mesh for the density and further k-points of its own for the field's response): 1.8 min on 4 vCPUs (AMD EPYC).", "pydefect, finite-size charge corrections, 46 runs: 2 to 4 s each on 4 vCPUs (AMD EPYC), summing to 1.8 min.", "Its runs, timed or not, include those on the perfect crystal, and any on an element, but not those behind its hull of competing phases."]}}